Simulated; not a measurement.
{"formula": "LaZrSb", "space_group": "I4/mmm", "property": "plasma frequency and Fermi velocity", "method": {"name": "r²SCAN+rVV10", "program": "The DFT code and BoltzTraP2 26.3.1", "known_error": "In our tests on 28 metals, its plasma frequencies missed the measured ones by 13% in the median and were mostly too high, most of all in the magnets Fe and FeSn, at 1.7 and 2.6 times the measured."}, "notes": ["BoltzTraP2 interpolated the bands from 1088 irreducible k-points. The sums over the Fermi surface are at 300 K, without spin–orbit coupling. The plasma frequency is Drude's, unscreened. All electrons are taken to have one mean free path λ, which isn't calculated. Correlations that make electrons heavier are left out.", "These are the figures of the magnetic order that is given, and can change much with that order.", "The remaining notes are on the crystal's structure and ground state.", "r²SCAN+rVV10 can give a metal moments that are too large, or that the real one lacks, and can choose the wrong order."], "values": {"plasma_frequency_eV": 2.66, "rms_fermi_velocity_1e5_m_per_s": 3.12, "resistivity_times_mean_free_path_1e-16_ohm_m2": 24.6, "lowest_plasma_frequency_eV": 1.22, "highest_plasma_frequency_eV": 3.14, "resistivity_times_mean_free_path_along_best_axis_1e-16_ohm_m2": 17.7, "resistivity_times_mean_free_path_along_worst_axis_1e-16_ohm_m2": 107}, "structure": {"cell": {"a": 4.366, "c": 17.593}, "sites": [["La", "4e", 0, 0, 0.1786], ["Zr", "4c", 0, 0.5, 0], ["Sb", "4e", 0, 0, 0.3786]], "relaxed_in": "r²SCAN+rVV10", "starting_structure": "a calculated one from the Alexandria database"}, "ground_state": {"method": "r²SCAN+rVV10", "program": "dft", "energy_above_hull_meV_per_atom": 51, "magnetic_order": "antiferromagnetic"}, "notes_on_the_results": {"notes": ["The plasma frequency is 3.14 eV in the ab plane and 1.22 along c, with a root mean square of 2.66. On their own k-mesh, these sums have 0.78 states per eV and atom at the Fermi level.", "The resistivity times λ is 17.7 × 10⁻¹⁶ Ω m² in the ab plane and 107 along c, with a harmonic mean of 24.6."]}, "run_times": {"this_property": ["r²SCAN+rVV10 single point with band energies, 10 runs (12 atoms, 256 k-points, spin-polarised): from 31 s (bands at 40 k-points) to 1.9 min (bands at 320 k-points) on 16 vCPUs, summing to 9.9 min.", "BoltzTraP2, band interpolation and Boltzmann transport, 5 runs (12 atoms, 18 bands): from 2 s (40 irreducible k-points) to 11 s (1,088 irreducible k-points) on 4 vCPUs (AMD EPYC), summing to 24 s.", "Together these used 2.7 vCPU-hours."]}}